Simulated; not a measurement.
{"property": "XPS core-level shifts at a defect", "host": "4H-SiC", "formula": "SiC", "space_group": "P6_3mc", "defect": "As on a site of Si next to C on a site of Si", "symbol": "As_Si–C_Si(+1)", "charge": 1, "series": ["Core-level shifts of As in 4H-SiC", "Core-level shifts of the host's atoms around a guest on a site of Si next to C on a site of Si in 4H-SiC"], "method": "Every value is calculated by DFT, and not measured, in the plane-wave PAW program VASP 6.6.1. The cell has 160 sites, on a lattice from r²SCAN in our DFT code, with one mean-value k-point, a cutoff of 410 eV and the PAW files As_GW, C and Si_GW. The start is the lowest state of this charge in an earlier search of many sites, shapes and spins, in r²SCAN and HSE06. Its relaxation is in the meta-GGA r²SCAN, as a closed shell. That state's bonds, charges and core levels are used to choose at most three atoms, within 5.5 Å of the defect. On that structure, r²SCAN, the screened hybrid HSE06 and the GGA PBEsol give each one's binding energy as the difference of two total energies (ΔSCF), without and with a whole core hole. Its electron leaves the cell, the valence electrons relax, and the atoms and the other core electrons are held. The hole has no spin, and there is no spin–orbit coupling. Such an energy holds a constant of the PAW file, so only its shift is given, from a reference in the same supercell. Our own code aligns each cell with the perfect one by its far atoms' core levels, and takes out the potential of a charged defect's images, as Kumagai and Oba's point charges (Phys. Rev. B 89, 195205) in the crystal's calculated static permittivity. Bader charges are from critic2, with the smooth valence density summed in the whole density's basins, so they can differ from all-electron ones. The warm-ups start from neutral atoms' density, which in a charged cell draws a harmless warning from VASP's mixer (BRMIX).", "definitions": "A positive shift is to a higher binding energy. It's that between two peaks of one sample, with one Fermi level, in the limit of few defects. A defect that moves the Fermi level also moves all the peaks together, which isn't counted. A charged defect's own potential is counted, with no screening by free carriers or by a nearby defect of the other sign. The initial-state part is from the Kohn–Sham core level in the ground state, and the screening part is the rest, which is negative where the electrons screen the hole better than at the reference. The final state is the one that an SCF with a closed shell reached, and there are no satellites, widths or intensities. Few atoms lie beside a dilute defect, so a shift doesn't show that its peak could be seen. A small v is a vacancy.", "lab_check": "This method missed its lab check, whose mark was a mean miss of 25%. On 36 shifts of a host's atom with one or two known bonds changed, r²SCAN's mean miss was 0.63 eV, or 56% of the measured shifts' mean size (59% in HSE06 and 52% in PBEsol). Of the 34 that were measured at 0.3 eV or more, it gave 33 the right sign and 1 almost no shift, but it gave the smaller shift of Si–H in silicon the wrong sign. All are lines of O, C, Si, Ge or As, so no metal's line was checked, and none was measured at a lone defect in a bulk crystal. They are of the same bond at a surface, at an interface or in a film, where its strain, screening and charge differ. Our shift was too large in 13 of the 14 where our defect was charged (mostly O–H), and too small in 15 of the 22 where it was neutral. On 6 shifts between two forms of a guest, mostly in heavily doped or implanted samples, r²SCAN's mean miss was 2.55 eV (89%), with every sign right. Most of that miss is from two shifts in SiO₂ between forms of opposite charge, which it made about 2.5 times too large.", "known_error": "In our tests in r²SCAN, a cell about twice as large moved 35 shifts at 16 charged defects by a mean 0.02 eV (1.5% of their mean size) and at most 0.08, and 12 shifts at 6 neutral ones by a mean 0.04 eV (6%) and at most 0.15, at a deep defect in silicon. A cutoff of 600 eV with harder PAW files for the light elements moved 20 shifts by a mean 0.01 eV (0.7%). Like atoms' core levels in the perfect cells differ by up to 0.04 eV, and mostly by under 0.01, so a shift of under 0.1 eV means little. Searching 61 defects again, with three times the random moves, found a lower state at 7 of their 183 stable charges (4%).", "notes": ["This PAW file for As freezes the shallow 3d shell that holds the hole, which can put its shifts off, above all beside O or F. ", "In our tests on a few gas molecules, the frozen core of this PAW file for Si made Si 2p shifts about 10% larger than all-electron ΔSCF's in PySCF with bonds to F or Cl, and about 20% with bonds to O."], "lines": [{"line": "As 3d", "atom": "As1", "which": "the defect's own As", "neighbours_in_r²SCAN": "4 C at 1.92 to 1.98 Å", "Bader_charge_in_r²SCAN_e": 1.28, "against": "the line of As_Si(+1) in the same crystal", "shift_eV": {"r²SCAN": -0.05, "HSE06": -0.04, "PBEsol": -0.03}, "agreement_between_methods": "The three methods agree that it's within 0.1 eV of zero. They span 0.02 eV.", "parts_in_r²SCAN_eV": {"initial_state": -0.03, "screening": -0.02}, "alignment_and_images_included_in_r²SCAN_eV": -0.07, "reference_sites_in_r²SCAN": [{"neighbours": "4 C at 1.92 Å", "Bader_charge_e": 1.34}]}, {"line": "C 1s", "atom": "C2", "which": "part of the defect itself, on no site of C's own or sharing one", "neighbours_in_r²SCAN": "4 C at 1.67 to 1.68 Å", "Bader_charge_in_r²SCAN_e": 0.1, "against": "the mean line of C's sites in the perfect crystal", "shift_eV": {"r²SCAN": 3.9, "HSE06": 3.97, "PBEsol": 3.74}, "agreement_between_methods": "The three methods agree on the sign. They span 0.23 eV, or 6% of their mean size.", "parts_in_r²SCAN_eV": {"initial_state": 4.09, "screening": -0.19}, "alignment_and_images_included_in_r²SCAN_eV": 0.27, "reference_sites_in_r²SCAN": [{"share": 0.5, "neighbours": "4 Si at 1.88 to 1.90 Å", "Bader_charge_e": -2.73, "shift_from_the_mean_eV": -0.03}, {"share": 0.5, "neighbours": "4 Si at 1.89 Å", "Bader_charge_e": -2.73, "shift_from_the_mean_eV": 0.03}]}, {"line": "Si 2p", "atom": "Si17", "which": "of the Si at and around the defect, the one with the largest initial-state shift, which is on or near a site of its own, 3.1 Å from the nearest part of the defect", "neighbours_in_r²SCAN": "4 C at 1.86 to 1.95 Å", "Bader_charge_in_r²SCAN_e": 2.72, "against": "the line of Si on the same kind of site in the perfect crystal", "shift_eV": {"r²SCAN": 0.46, "HSE06": 0.47, "PBEsol": 0.45}, "shift_from_the_mean_line_of_all_its_sites_eV": {"r²SCAN": 0.44, "HSE06": 0.45, "PBEsol": 0.43}, "agreement_between_methods": "The three methods agree on the sign. They span 0.02 eV, or 4% of their mean size.", "parts_in_r²SCAN_eV": {"initial_state": 0.48, "screening": -0.02}, "alignment_and_images_included_in_r²SCAN_eV": 0.26, "reference_sites_in_r²SCAN": [{"is_this_atom's": true, "share": 0.5, "neighbours": "4 C at 1.88 to 1.89 Å", "Bader_charge_e": 2.74, "shift_from_the_mean_eV": -0.02}, {"share": 0.5, "neighbours": "4 C at 1.89 to 1.90 Å", "Bader_charge_e": 2.73, "shift_from_the_mean_eV": 0.02}]}], "structure_in_r²SCAN": {"shape": "One As lies on a 4-fold site of Si, with 4 C at 1.92 to 1.98 Å. One C lies on a 4-fold site of Si, with 4 C at 1.67 to 1.68 Å. Those two atoms are 3.04 Å apart. The site of Si that holds As is of kind 1 of 2, which has 4 C at 1.88 to 1.89 Å in the perfect crystal. The site of Si that holds C is of kind 1 of 2, which has 4 C at 1.88 to 1.89 Å in the perfect crystal.", "largest_force_eV_per_Å": 0.02, "triplet_above_the_closed_shell_at_this_structure_and_k_point_eV": 2.98, "nearest_and_most_shifted_atoms": {"columns": "atom, x, y and z (Å from the defect's middle), Bader charge (e), and initial-state shift (eV; As 3d, C 1s and Si 2p) from its own site in the perfect crystal, or for one of the defect's own atoms from its reference", "rows": ["As1 -1.518 -0.001 0.001 +1.28 -0.03", "C2 1.518 0.001 -0.001 +0.10 +4.09", "C3 2.869 0.796 -0.568 -1.98 +1.16", "C4 1.505 -1.573 -0.569 -2.00 +1.21", "C5 1.505 0.008 1.674 -2.00 +1.16", "C6 0.179 0.824 -0.584 -1.53 +2.08", "C7 -1.576 -1.807 -0.641 -2.25 +1.17", "C8 -1.572 0.006 1.921 -2.26 +1.17", "C9 -3.104 0.910 -0.647 -2.23 +1.30", "Si10 4.532 -0.009 -0.005 +2.71 +0.28", "Si11 3.032 -0.875 2.459 +2.70 +0.28", "Si12 3.036 -2.615 -0.004 +2.71 +0.32", "Si13 3.009 2.636 -0.004 +2.72 +0.30", "Si14 1.509 1.769 2.460 +2.70 +0.31", "Si15 0.005 -2.628 0.004 +2.72 +0.45", "Si16 0.005 -0.886 2.477 +2.71 +0.43", "Si17 0.008 2.674 0.003 +2.72 +0.48"]}, "references": {"As_Si(+1)": "One As lies on a 4-fold site of Si, with 4 C at 1.92 Å. The site of Si that holds As is of kind 1 of 2, which has 4 C at 1.88 to 1.89 Å in the perfect crystal."}, "primitive_cell_Å": ["3.0779 0.0000 0.0000", "-1.5390 2.6655 0.0000", "0.0000 0.0000 10.0772"], "supercell_matrix": [[0, 4, 0], [2, -1, -1], [-5, -2, 0]], "nearest_image_Å": 12.3}, "run_times": ["r²SCAN relaxation in VASP, with core levels and a triplet's single point, 2 runs (160 atoms): 603 to 716 s each on 16 vCPUs (AMD EPYC).", "r²SCAN relaxation of the perfect cell in VASP, with core levels and Bader charges (160 atoms): 369 s on 16 vCPUs (AMD EPYC).", "r²SCAN single point in VASP, and its Bader charges in critic2, 3 runs (160 atoms): 187 to 277 s each on 16 vCPUs (AMD EPYC).", "r²SCAN single points without a core hole and with each, in VASP, from a semilocal warm-up, 4 runs (160 atoms): 379 to 752 s each on 16 vCPUs (AMD EPYC).", "HSE06 single point without a core hole, in VASP, from a semilocal warm-up, 3 runs (160 atoms): 331 to 651 s each on 16 vCPUs (AMD EPYC, Intel Xeon).", "HSE06 single point with a core hole, in VASP, from a semilocal warm-up, 8 runs (160 atoms): 397 to 755 s each on 16 vCPUs (AMD EPYC, Intel Xeon).", "PBEsol single points without a core hole and with each, in VASP, from a semilocal warm-up, 4 runs (160 atoms): 191 to 450 s each on 16 vCPUs (AMD EPYC, Intel Xeon).", "PBEsol single point without a core hole, in VASP, from a semilocal warm-up (160 atoms): 72 s on 16 vCPUs (AMD EPYC)."]}